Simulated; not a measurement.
{"formula": "Li6MnS4", "space_group": "P4_2/nmc", "property": "band gap", "method": {"name": "HSE06, without phonons or spin–orbit coupling", "program": "dft", "known_error": "In our tests on eight chalcogenides of divalent manganese, HSE06 missed the measured gap by 0.3 eV on average, and was about 1 eV too narrow in the one oxide."}, "notes": ["Whether the gap is direct is judged in the zone of the magnetic cell, which is twice as large as the crystal's primitive cell and folds its bands.", "Excitations within a partly filled d shell can absorb light far below this gap.", "The remaining notes are on the crystal's structure and ground state.", "r²SCAN can choose the wrong magnetic order, or give one to a crystal that really has none."], "caution": "The crystal's structure or ground state is in some doubt; see the notes after the results.", "values": {"band_gap_eV": 3.87, "gap_type": "direct", "least_direct_gap_eV": 3.87}, "structure": {"origin_choice": 2, "cell": {"a": 8.023, "c": 5.772}, "sites": [["Li", "4d", 0.25, 0.25, 0.2143], ["Li", "8f", 0.5234, 0.4766, 0.25], ["Mn", "2a", 0.75, 0.25, 0.75], ["S", "8g", 0.25, 0.0074, 0.4679]], "relaxed_in": "r²SCAN", "starting_structure": "a calculated one from the Materials Project"}, "ground_state": {"method": "r²SCAN", "program": "dft", "energy_above_hull_meV_per_atom": 11, "band_gap_eV": 2.88, "magnetic_order": "antiferromagnetic"}, "notes_on_the_results": {"notes": ["The remaining notes are on the crystal's structure and ground state.", "Learned potentials relaxed some other structures of this formula and put them higher, and DFT didn't calculate them, so one may still be lower."]}, "run_times": {"this_property": ["HSE06 single point with band energies (44 atoms, 12 k-points, bands at 4 k-points, spin-polarised): 56 s on 32 vCPUs (Intel Xeon)."]}}